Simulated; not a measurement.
{"formula": "AsP3", "space_group": "Pm", "property": "band gap", "method": {"name": "HSE06, without phonons or spin–orbit coupling, but for the values that name the coupling", "program": "dft", "known_error": "In our tests on 27 semiconductors to which it gave under 1 eV, HSE06 missed the measured gap by 0.2 eV on average."}, "notes": ["HSE06's band edges were sought on its k-mesh, at points where the ground state's bands lie at or near their edges, and where its own levels pointed to a narrower gap. So a place that symmetry doesn't fix is usually taken from those bands, and is only rough.", "The change that spin–orbit coupling makes to the gap is from HSE06 made self-consistent with it.", "Coordinates of k are in the reciprocal axes of the conventional cell."], "structure": {"cell": {"a": 4.544, "b": 3.38, "c": 5.698, "beta": 104.7}, "sites": [["As", "1a", 0, 0, 0], ["P", "1a", 0.0514, 0, 0.5908], ["P", "1b", 0.3761, 0.5, 0.5952], ["P", "1b", 0.6432, 0.5, 0.9822]], "relaxed_in": "r²SCAN+rVV10", "starting_structure": "a calculated one from the Alexandria database"}, "values": {"band_gap_eV": 0.4, "gap_type": "indirect", "valence_top_at": "near k = (0.11, 0.02, −0.26)", "conduction_bottom_at": "zone-boundary point k = (0, 0, 0.5)", "least_direct_gap_eV": 0.51, "least_direct_gap_at": "zone-boundary point k = (0, 0, 0.5)", "band_gap_with_spin_orbit_eV": 0.39, "least_direct_gap_with_spin_orbit_eV": 0.51}, "ground_state": {"method": "r²SCAN+rVV10", "program": "dft", "energy_above_hull_meV_per_atom": 40, "band_gap_eV": 0.06, "magnetic_order": "none"}, "run_times": {"this_property": ["HSE06 single point with band energies, 2 runs (4 atoms, 180 k-points): 8 s (bands at 4 k-points) and 9 s (bands at 5 k-points) on 16 vCPUs (AMD EPYC).", "r²SCAN+SOC single point with band energies (4 atoms, 144 k-points, with a search for the band edges over many further k-points): 11 s on 16 vCPUs (Intel Xeon).", "HSE06+SOC single point with band energies, 2 runs (4 atoms, 180 k-points): 79 s (bands at 3 k-points) and 86 s (bands at 5 k-points) on 16 vCPUs (Intel Xeon).", "r²SCAN single point, 2 runs (4 atoms): 6 s (100 k-points) and 14 s (420 k-points) on 4 vCPUs (Intel Xeon).", "r²SCAN single point with band energies, 3 runs (4 atoms, 280 k-points): from 8 s (bands at 40 k-points) to 23 s (bands at 390 k-points) on 4 vCPUs (Intel Xeon), summing to 46 s.", "Together these used 56 vCPU-minutes."]}}